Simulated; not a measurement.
{"formula": "LaAuGa3", "space_group": "Cmcm", "property": "Mössbauer parameters", "of": {"nucleus": "197Au"}, "method": {"name": "r²SCAN", "program": "dft", "known_error": "Those of linear gold(I) were 11 to 38% too small, and those of square-planar gold(III) up to 1.9 mm/s off, most of all where the measured one is near zero."}, "notes": ["Spin–orbit coupling is left out, which can move the gradients at and beside Au. In our tests it moved some heavy elements' by next to nothing, and Bi's in Bi₂Se₃ by over half.", "The line was fitted to shifts from −1.47 to +2.45 mm/s, so one outside that range may be further off."], "values": {"sites": {"Au": {"isomer_shift_mm_per_s": null, "quadrupole_splitting_mm_per_s": 0.29, "Vzz_1e21_V_per_m2": 2.58, "asymmetry": 0.66, "Vzz_axis": "along c"}}}, "structure": {"cell": {"a": 6.218, "b": 10.628, "c": 6.204}, "sites": [["La", "4c", 0, 0.2437, 0.25], ["Au", "4c", 0, 0.8774, 0.25], ["Ga", "4c", 0, 0.6401, 0.25], ["Ga", "8e", 0.2623, 0, 0]], "relaxed_in": "r²SCAN", "starting_structure": "a calculated one from the Alexandria database"}, "ground_state": {"method": "r²SCAN", "program": "dft", "energy_above_hull_meV_per_atom": 0, "magnetic_order": "none"}, "notes_on_the_results": {"notes": ["The parameters are for atoms at rest. Velocities are for the γ ray of 77.3 keV. The splitting has the sign of eQVzz, for the ground level's tabulated quadrupole moment Q of +547 mb (Stone, IAEA, INDC(NDS)-0833, 2021).", "At Au the isomer shift comes out as +4.02 mm/s.", "At Au, a coarser mesh of k-points changes the quadrupole splitting by 0.02 mm/s.", "By Löwdin's projections in the DFT code, Au's d orbitals hold 9.52 electrons, and dxy + dx²−y² − (dxz + dyz)/2 − dz² is 0.00, with z along the axis of Vzz. These counts move charge from anions to cations, so they compare only between sites with like neighbours, and to about 0.03 electron. A positive imbalance makes Vzz more positive, but uneven p orbitals, which aren't counted, often outweigh it.", "The isomer shift is against a source in Pt, from the density at the nucleus by a straight line that is fitted to the measured shifts of 12 sites. It misses those by nearly a fifth of their range, so the shift isn't given as a value."]}, "run_times": {"this_property": ["r²SCAN single point with electric field gradients (10 atoms, 2,000 k-points): 1.7 min on 4 vCPUs (Intel Xeon).", "r²SCAN single point with electric field gradients on a coarser k-mesh as a check (10 atoms, 840 k-points): 89 s on 4 vCPUs (Intel Xeon).", "r²SCAN single point (10 atoms, 448 k-points): 35 s on 4 vCPUs (AMD EPYC).", "Together these used 15 vCPU-minutes."]}}